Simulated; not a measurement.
{"formula": "V0.5Ti0.5O2", "space_group": "Pnma", "property": "random alloy", "of": {"alloy": "V1-xTixO2", "x": 0.5}, "method": {"name": "r²SCAN+U (U = 1 eV on V and 1.4 eV on Ti) on a special quasirandom cell of 60 atoms, at 0 K and without the entropy of mixing; the gap is HSE06's without spin–orbit coupling, from that cell's highest filled level to its lowest empty one", "program": "The DFT code, and icet 4.0 for the arrangement", "known_error": "In our tests on seven magnetic oxides of Ti or V, HSE06's gap was 0.9 to 2.2 eV wider than the measured one."}, "notes": ["The gap is that of one small arrangement, whose outermost levels may lie on a few atoms, so it can differ in a larger cell.", "HSE06 can hold up the moments of an open d shell, and open a false gap in a compound that is really a metal, or make a real gap far too wide.", "r²SCAN+U can choose the wrong magnetic order for an end member, or give one to a crystal that really has none.", "The distances are means over each shared site's 6 nearest atoms.", "The formation energy is relative to V's fitted energy, Ti's fitted energy and O₂'s fitted energy.", "The TiO₂ on the hull lies 8 meV per atom below its usual form, which is in space group P4_2/mnm (COD 9001681)."], "caution": "Some of these results are doubtful; see the notes after them.", "structure": {"cell": {"a": 9.275, "b": 2.974, "c": 4.818}, "sites": [[{"V": 0.5, "Ti": 0.5}, "4c", 0.1363, 0.25, 0.0767], ["O", "4c", 0.2658, 0.25, 0.3651], ["O", "4c", 0.4754, 0.25, 0.7066]], "relaxed_in": "r²SCAN+U", "starting_structure": "one between the relaxed VO2 and TiO2, both begun in the structure of VO2, which is a measured one from the Crystallography Open Database"}, "values": {"band_gap_eV": 2.44, "mixing_energy_meV_per_atom": 1.2, "interaction_parameter_eV_per_shared_site": 0.014, "formation_energy_eV_per_atom": -2.813, "net_spin_moment_μB_per_atom": 0.17, "mean_sizes_of_spin_moments_in_atomic_spheres_μB": {"V": 0.78}, "density_g_per_cm3": 4.07, "volume_Å3_per_atom": 11.08, "volume_above_vegards_law_percent": 0.3, "mean_nearest_neighbour_distances_Å": {"V–O": 1.94, "Ti–O": 1.97}}, "ground_state": {"method": "r²SCAN+U", "program": "dft", "energy_above_hull_meV_per_atom": 71}, "notes_on_the_results": {"notes": ["Among measured and predicted phases the hull is of TiO2 (I4_1/amd) and VO2 (P2_1/c), and lies 70 meV per atom below the end members in this structure, from which the mixing energy is taken.", "The cell's spins were started in the ferromagnetic order that was found for VO2, with its ions' orbitals filled as in the end members. No other start was tried, so a lower state may exist, and a real alloy's spins may be disordered. The mixing energy is taken from each end member's own lowest state, which for TiO2 has no moments.", "A U can give moments to a compound with one d electron that really has none, as it does the metal SrVO₃, and VO₂, whose ions really pair. An end member here has similarly small moments, so the alloy's values may share that doubt.", "The structure is the supercell's average, in VO2's symmetry, and the atoms lie up to 0.12 Å from its sites. A learned potential took the relaxation's first steps, and DFT finished it.", "Another structure of this formula, one from Alexandria in space group C2/m, lies 65 meV per atom below the crystal. That structure has a formation energy of −2.878 eV per atom and 11.7 Å³ per atom, and is listed with 12 atoms in its primitive cell. On its own mesh of k-points, that structure's gap is 1.2 eV in r²SCAN+U (a full calculation may find another magnetic order, and a gap that differs by about 1 eV).", "Another structure of this formula, one from the Materials Project in space group P2_1/c, lies 16 meV per atom below the crystal."]}, "run_times": {"this_property": ["r²SCAN+U single point, 29 runs (12 atoms): from 8 s (36 k-points, spin-polarised, light settings) to 39 s (216 k-points, spin-polarised, light settings) on 4 vCPUs (AMD EPYC), summing to 8.5 min.", "r²SCAN+U single point, 23 runs (spin-polarised): from 7 s (24 atoms, 80 k-points, light settings) to 20 min (60 atoms, 144 k-points) on 16 vCPUs (AMD EPYC), summing to 26 min.", "r²SCAN+U search for the lowest filling of the orbitals, 4 runs (12 atoms, 30 k-points, spin-polarised, light settings): 10 s to 2.8 min each on 4 vCPUs (AMD EPYC), summing to 3.8 min.", "r²SCAN+U relaxation, 5 runs (spin-polarised): from 15 s (12 atoms, 140 k-points, 10 steps) to 9.5 min (60 atoms, 60 k-points, 5 steps) on 16 vCPUs (AMD EPYC), summing to 12 min.", "r²SCAN+U relaxation (12 atoms, 64 k-points, 6 steps): 11 s on 4 vCPUs (AMD EPYC).", "r²SCAN+U single point with band energies, 9 runs: from 7 s (12 atoms, 270 k-points, bands at 99 k-points) to 28 min (60 atoms, 144 k-points, bands at 155 k-points, spin-polarised) on 16 vCPUs, summing to 51 min.", "r²SCAN+U single point with band energies, 2 runs (12 atoms, 270 k-points): 10 s (bands at 7 k-points) and 11 s (bands at 12 k-points) on 4 vCPUs (AMD EPYC).", "The learned potential PET-MAD, first guess at the structure, which DFT may not use (12 atoms): 11 s on 4 vCPUs (AMD EPYC).", "The learned potential PET-OMat, relaxations of the shaken end members, with the choice of their supercell (60 atoms): 34 s on 4 vCPUs (AMD EPYC).", "icet and the learned potential PET-OMat, search for a special quasirandom structure, and its relaxation to start DFT from (60 atoms): 37 s on 4 vCPUs (AMD EPYC).", "r²SCAN+U relaxation, unconverged (60 atoms, 60 k-points, spin-polarised, 6 steps): 26 min on 16 vCPUs (AMD EPYC).", "HSE06 single point with band energies (60 atoms, 12 k-points, bands at 3 k-points, spin-polarised): 4.2 min on 32 vCPUs (AMD EPYC).", "Together these used 34 vCPU-hours.", "Its runs, timed or not, include those on its pure end members."]}}